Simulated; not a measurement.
{"material": "amorphous Si₆₉Mg₁₉B₁₂ oxide", "family": "silicate glasses and oxynitrides", "design": {"base": "Si", "second": "Mg", "second_percent": 19, "third": "B", "third_percent": 12, "fourth": null, "fourth_percent": 0, "nitrogen": 0}, "nominal_atomic_percent": {"B": 4.36, "Mg": 6.91, "O": 63.64, "Si": 25.09}, "method": "One cell of this glass, which learned potentials quenched from the melt and DFT then relaxed. One cell's values scatter about the glass's. Springs kept the hot anions from pairing. So fast a quench leaves more disorder than a real glass has, and the composition may really crystallise or unmix. VASP then calculated the cells in r²SCAN+rVV10 at one k-point, without spin. A cell counts as relaxed if no force is over 0.15 eV/Å. A learned potential proposes how the ions follow a strain or a field, and directions in which it slides are pinned. That can leave one cell's modulus a fifth too high. The moduli are Voigt's averages, an upper bound. Neighbours are counted within 1.32 times the cation's usual distance to its three nearest anions, and their means are over the cations. The mean bond length averages each kind of bond's median. The formation energy is from the elements' crystals and molecules, whose runs had their own cutoff and k-meshes, with no correction. The electrons' responses are plain r²SCAN's. The spectrum is of independent electrons on a finer mesh, with the empty bands raised by HSE06's shift. Tauc's line is fitted where α is 30,000 to 200,000 per cm, and no gap is given where it ends well below the cells' lowest transitions. The index is at 633 nm, from ε∞ in a finite field, with that spectrum's dispersion.", "check_against_measurements": {"summary": "Against measurements on dense films and bulk glasses of oxides and oxynitrides, this method's mean error, and its root-mean-square error in a change, were: density 1% low and 5% (45 cases); Young's modulus 18% low and 21% (29 cases); index 1% high and 3% (34 cases); dielectric constant κ 3% low and 37% (76 cases); Tauc gap 13% low and 23% (31 cases, and 1 with no value). Over amorphous materials of all sorts, they were 1% high and 2% for 50 bond lengths, and 1% high and 13% for 53 coordination numbers. No formation energy or thermal conductivity was compared.", "properties": {"density": {"bar": "met", "least_change_taken_as_resolved": "12%"}, "Young's modulus": {"bar": "missed, with an error in a change of 21% (23% among films), against a bar of 11% and 64% for predicting no change", "least_change_taken_as_resolved": "26%"}, "refractive index": {"bar": "missed, with an error in a change of 4.1% among films, against a bar of 3.5% and 19% for predicting no change", "least_change_taken_as_resolved": "7%"}, "dielectric constant κ": {"bar": "missed, with an error in a change of 37% (45% among films), against a bar of 15% and 90% for predicting no change", "least_change_taken_as_resolved": "57%"}, "Tauc gap": {"bar": "missed, with an error in a change of 23%, against a bar of 9% and 39% for predicting no change", "least_change_taken_as_resolved": "26%"}, "mean bond length": {"bar": "missed, with an error in a change of 2.7% among films, against a bar of 2% and 22% for predicting no change", "least_change_taken_as_resolved": "4%"}, "mean coordination number": {"bar": "missed, with an error in a change of 13% (15% among films), against a bar of 10% and 69% for predicting no change", "least_change_taken_as_resolved": "17%"}}}, "atoms_in_the_cell": {"B": 4, "Mg": 7, "O": 63, "Si": 25}, "density_g_per_cm3": 2.334, "youngs_modulus_gpa": 60.964, "mean_coordination": 4.139, "mean_bond_length_angstrom": 1.694, "formation_energy_ev_per_atom": -2.904, "bulk_modulus_gpa": 45.195, "shear_modulus_gpa": 23.904, "failures": [], "structure_from_the_learned_potential": {"cubic_cell_side_angstrom": 11.131, "positions_angstrom": {"B": [[6.611, 1.812, 7.079], [6.539, 11.099, 3.955], [7.853, 0.899, 10.549], [0.826, 5.793, 6.232]], "Mg": [[3.792, 5.051, 5.205], [3.34, 2.634, 2.974], [5.091, 9.851, 1.947], [5.934, 10.568, 6.798], [4.338, 9.005, 4.991], [6.005, 9.747, 10.267], [8.104, 10.013, 1.554]], "O": [[9.729, 10.241, 2.499], [3.31, 4.693, 3.35], [7.394, 6.575, 2.678], [4.169, 4.474, 0.975], [4.206, 9.407, 9.591], [2.493, 4.153, 10.161], [1.067, 3.309, 8.246], [2.12, 8.878, 7.824], [9.242, 6.348, 10.245], [11.12, 6.169, 2.342], [6.842, 1.349, 4.232], [0.063, 1.048, 1.557], [5.351, 1.377, 6.631], [3.287, 2.953, 6.596], [9.546, 10.385, 8.475], [9.063, 5.449, 4.217], [9.401, 3.173, 5.391], [6.452, 7.579, 6.867], [10.349, 1.043, 4.235], [6.01, 10.288, 4.897], [5.31, 2.208, 2.204], [5.429, 5.196, 6.965], [11.033, 9.313, 6.621], [7.803, 10.725, 10.882], [7.068, 1.823, 0.128], [6.828, 3.052, 7.482], [4.539, 2.369, 10.766], [2.406, 2.496, 1.17], [6.756, 9.803, 8.341], [0.417, 2.694, 10.579], [4.89, 6.646, 2.152], [9.044, 4.718, 1.68], [6.698, 10.696, 2.693], [0.829, 2.481, 5.743], [3.637, 9.496, 3.155], [8.569, 1.419, 9.465], [0.502, 5.6, 9.01], [4.352, 9.521, 6.871], [1.899, 4.891, 6.199], [10.765, 8.012, 8.974], [7.53, 0.808, 7.167], [7.182, 5.09, 9.033], [6.403, 8.559, 1.107], [8.764, 8.223, 7.356], [1.131, 7.073, 6.11], [0.039, 5.022, 0.002], [4.116, 7.215, 8.102], [4.341, 6.944, 5.409], [8.091, 5.125, 6.596], [5.122, 0.001, 0.525], [0.428, 7.531, 0.127], [6.772, 6.032, 0.267], [2.138, 9.148, 5.102], [0.235, 3.522, 2.072], [2.429, 6.382, 1.413], [7.122, 3.92, 3.207], [7.14, 7.669, 9.476], [1.277, 8.387, 2.587], [1.202, 10.82, 3.324], [3.505, 1.344, 4.457], [10.031, 1.295, 7.016], [5.15, 3.243, 4.732], [10.698, 5.3, 6.269]], "Si": [[2.056, 9.48, 3.476], [8.967, 0.691, 8.072], [6.207, 2.659, 3.547], [10.431, 1.931, 5.572], [4.26, 2.093, 5.612], [0.715, 2.384, 1.002], [9.328, 4.762, 5.637], [0.889, 4.122, 9.741], [3.715, 8.842, 8.212], [7.302, 8.352, 8.007], [6.346, 6.993, 1.505], [8.137, 5.169, 2.937], [10.819, 0.16, 2.911], [1.35, 8.632, 6.44], [5.038, 6.814, 6.858], [5.549, 1.526, 0.622], [3.668, 5.587, 2.037], [1.027, 7.17, 1.581], [3.389, 3.388, 0.09], [10.644, 4.861, 1.526], [6.879, 4.653, 7.527], [7.655, 6.245, 10.062], [10.088, 8.974, 7.901], [1.696, 3.343, 6.795], [10.853, 6.703, 9.993]]}}, "structure_relaxed_by_dft": {"cubic_cell_side_angstrom": 11.102, "positions_angstrom": {"B": [[6.602, 1.793, 7.042], [6.517, 11.078, 3.952], [7.848, 0.9, 10.525], [0.847, 5.778, 6.217]], "Mg": [[3.778, 5.044, 5.171], [3.299, 2.629, 2.962], [5.074, 9.836, 1.94], [5.918, 10.535, 6.793], [4.333, 8.984, 4.988], [5.994, 9.711, 10.263], [8.074, 9.968, 1.552]], "O": [[9.705, 10.188, 2.488], [3.298, 4.676, 3.325], [7.391, 6.588, 2.672], [4.163, 4.477, 0.953], [4.2, 9.321, 9.616], [2.493, 4.134, 10.105], [1.034, 3.29, 8.21], [2.103, 8.875, 7.832], [9.211, 6.334, 10.241], [11.099, 6.158, 2.342], [6.821, 1.361, 4.23], [0.057, 1.04, 1.548], [5.337, 1.357, 6.609], [3.266, 2.893, 6.605], [9.539, 10.361, 8.459], [9.057, 5.461, 4.205], [9.374, 3.184, 5.38], [6.416, 7.566, 6.856], [10.286, 1.044, 4.207], [5.982, 10.263, 4.892], [5.293, 2.22, 2.197], [5.411, 5.173, 6.946], [10.998, 9.276, 6.589], [7.795, 10.696, 10.854], [7.078, 1.83, 0.149], [6.827, 3.03, 7.442], [4.557, 2.375, 10.716], [2.412, 2.483, 1.143], [6.731, 9.784, 8.345], [0.4, 2.687, 10.545], [4.882, 6.638, 2.161], [9.026, 4.7, 1.678], [6.685, 10.68, 2.687], [0.824, 2.472, 5.694], [3.635, 9.484, 3.153], [8.546, 1.426, 9.43], [0.499, 5.588, 8.978], [4.343, 9.477, 6.881], [1.907, 4.856, 6.167], [10.729, 7.982, 8.945], [7.519, 0.782, 7.134], [7.162, 5.046, 9.02], [6.39, 8.547, 1.091], [8.728, 8.21, 7.331], [1.189, 7.052, 6.108], [0.045, 5.018, 11.099], [4.07, 7.166, 8.076], [4.322, 6.927, 5.383], [8.069, 5.131, 6.583], [5.116, 0.013, 0.517], [0.421, 7.526, 0.129], [6.745, 6.005, 0.278], [2.143, 9.144, 5.103], [0.26, 3.513, 2.067], [2.43, 6.391, 1.398], [7.089, 3.943, 3.219], [7.113, 7.628, 9.451], [1.27, 8.384, 2.596], [1.196, 10.818, 3.334], [3.501, 1.328, 4.425], [10.01, 1.291, 6.985], [5.12, 3.244, 4.735], [10.679, 5.313, 6.259]], "Si": [[2.052, 9.478, 3.48], [8.95, 0.687, 8.043], [6.182, 2.672, 3.546], [10.393, 1.933, 5.54], [4.24, 2.072, 5.599], [0.719, 2.368, 0.988], [9.31, 4.776, 5.628], [0.883, 4.106, 9.702], [3.696, 8.796, 8.223], [7.272, 8.332, 7.994], [6.33, 6.981, 1.504], [8.124, 5.173, 2.934], [10.779, 0.156, 2.898], [1.356, 8.614, 6.436], [5.01, 6.787, 6.838], [5.55, 1.539, 0.623], [3.66, 5.581, 2.019], [1.026, 7.17, 1.583], [3.396, 3.383, 0.064], [10.627, 4.847, 1.524], [6.86, 4.628, 7.506], [7.629, 6.207, 10.044], [10.059, 8.947, 7.877], [1.685, 3.312, 6.769], [10.823, 6.68, 9.975]]}}, "run_times": ["melt and quench on the learned potential PET-MAD-S 1.6 (with VASP's single points, to correct its pressure), 6 runs (99 to 102 atoms): 6,117 to 7,112 s each on 4 vCPUs (AMD EPYC).", "r²SCAN+rVV10 relaxation in VASP, 6 runs (99 to 102 atoms): 208 to 603 s each on 16 vCPUs (AMD EPYC, Intel Xeon).", "r²SCAN response to a field in VASP, 4 runs (99 to 102 atoms): 679 to 1,525 s each on 16 vCPUs (AMD EPYC, Intel Xeon).", "r²SCAN response to a field in VASP (again, by damped steps, as the Born charges had missed their sum rule), 3 runs (99 to 102 atoms): 935 to 2,017 s each on 16 vCPUs (AMD EPYC, Intel Xeon).", "r²SCAN+rVV10 force constants in VASP, 4 runs (99 to 102 atoms): 490 to 934 s each on 16 vCPUs (AMD EPYC).", "r²SCAN+rVV10 elastic constants in VASP, 6 runs (99 to 102 atoms): 599 to 950 s each on 16 vCPUs (AMD EPYC, Intel Xeon).", "HSE06 levels in VASP, 4 runs (99 to 102 atoms): 120 to 160 s each on 16 vCPUs (AMD EPYC, Intel Xeon).", "r²SCAN optical spectrum in VASP, 4 runs (99 to 102 atoms): 369 to 833 s each on 16 vCPUs (AMD EPYC, Intel Xeon)."]}